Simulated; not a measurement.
{"formula": "AlP", "space_group": "F-43m", "property": "self-trapping of a carrier as a small polaron", "of": {"carrier": "hole"}, "method": {"name": "r²SCAN supercell at one k-point, searched from several distortions in PBEsol, with the carrier's self-interaction avoided by taking its energy from an orbital of the distorted, neutral cell and its forces from a run with a twentieth of it", "program": "VASP 6.6.1, with our DFT code for the permittivities", "known_error": "In 34 cases in oxides and halides, of which only three were free holes, it agreed with measurement on whether a carrier traps itself."}, "notes": ["A starting distortion around a single atom was calculated for P, and for no other element.", "The remaining notes are on the crystal's structure and ground state.", "The gap in r²SCAN is typically 20 to 30% too narrow, by our tests."], "structure": {"cell": {"a": 5.479}, "sites": [["Al", "4a", 0, 0, 0], ["P", "4c", 0.25, 0.25, 0.25]], "relaxed_in": "r²SCAN", "starting_structure": "a measured one from the Crystallography Open Database"}, "values": {"trapping_energy_eV": 0.0}, "ground_state": {"method": "r²SCAN", "program": "our DFT code", "energy_above_hull_meV_per_atom": 0, "magnetic_order": "none"}, "notes_on_the_results": {"notes": ["The supercell has 54 atoms, and its images lie 11.6 Å apart. In that cell, at one mean-value k-point, away from Γ, VASP relaxed one starting distortion with PBEsol, in which it never bound the hole, and then that one with r²SCAN. In r²SCAN, at that k-point, the undistorted cell's highest filled orbital is 89% on P and 11% on Al, counting only what lies within spheres about the atoms.", "No self-trapped hole was found. From the likeliest starting structure it spread too far to count as localised in both functionals, even when the forces that it exerts on the atoms were artificially increased. So the trapping energy is given as 0. A large polaron, wider than the cell, isn't ruled out."]}, "run_times": {"this_property": ["Our DFT code, r²SCAN single point (2 atoms, 6×6×6 k-mesh): 3 s on 4 vCPUs (Intel Xeon).", "Our DFT code, r²SCAN DFPT Γ-point phonons, permittivity and Born charges with their ground state (2 atoms, 6×6×6 k-mesh, 6×6×6 k-mesh for the density and further k-points of its own for the field's response): 7 s on 4 vCPUs (Intel Xeon).", "pydefect, finite-size charge corrections: 2 s on 4 vCPUs (Intel Xeon)."]}}